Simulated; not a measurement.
{"film": "amorphous In–Ga–Zn oxide (In:Ga:Zn = 1:2:1)", "defect": "one H in an oxygen vacancy", "method": "Plane-wave PAW DFT in VASP 6.6.1, with the potentials In_d, Ga_d_GW, Zn, O and H, at 450 eV, in a periodic amorphous cell of about 72 metal atoms, made self-consistent at the one k-point (¼, ¼, ¼). Each run begins with a rough one in PBEsol, which in a charged cell gives a BRMIX warning, as it starts from neutral atoms. Every run is a single point at a structure that r²SCAN relaxed in our DFT code, in a cell that a learned potential had quenched. A defect's structure is a minimum from a search about one site. It needn't be the lowest there, nor its charge the stable one. The cell has one defect for about 100 O, and a uniform background cancels any charge. Its O are matched to the perfect film's by the least movement, which also names any vacant site, and a distance from the defect is from the nearest of that site and its H. r²SCAN and LAK are meta-GGAs, and HSE06 is a screened hybrid. A shift is a core electron's binding energy, as XPS sees it, less its element's mean in the perfect cell. An initial-state shift has no hole, and is that of the depth of r²SCAN's 1s level, for the metals too. A shift with the hole comes from the cost in total energy of taking an electron from one atom's O 1s, In 3d, Ga 2p or Zn 2p shell and out of the cell, while the valence electrons relax, without spin, and the atoms and the other core electrons are held. That cost less the 1s level's depth is set against its mean over eight O, or two atoms of that metal, drawn at random from the perfect cell, and the difference is added to the initial-state shift. A defect's cell is aligned with the perfect one on the levels of the half of the atoms that lie furthest from the defect. The atoms described are any hydroxyl's O, the nearest metal to any H on metal and, where electrons are trapped, the nearby metal or pair of metals whose spheres gain most s electrons in r²SCAN. Beside an H, those must also match the metals that hold the electrons in our DFT code. If that leaves no O or no metal, the most changed one is added, which is that within 4 Å whose 1s level the defect moves most, up or down. In, Ga and Zn count as bonded to O within 2.65, 2.35 and 2.5 Å, and to H within 2.45, 2.2 and 2.25, and H to O within 1.3.", "film's_making": "The film is modelled by 8 cubic, periodic and stoichiometric cells of 171 atoms, with no surface and no hydrogen of their own. A learned potential cooled each from a melt, at 10 K/ps from 1,900 to 700 K, at no pressure. r²SCAN relaxed the cells to zero pressure, though a cube keeps a shear stress of about 1 GPa, and aged them: it put a vacancy (neutral, and +2) or a proton at each O, or a hydride beside each metal atom, relaxed, undid that and relaxed again, and kept any form that was over 0.04 eV lower with no O–O or metal–metal bond. A wider search can still find lower ones. A sputtered or ALD film isn't made so, and its structure may differ.", "known_errors": "An initial-state shift can have the wrong sign beside a defect: in our first 450 or so defects, r²SCAN's hole added 0.4 to 1.0 eV at a hydroxyl, and took 0.3 to 1.0 eV from a metal with trapped electrons, 0.2 ± 0.1 from a hydride's metal and 0.1 ± 0.2 from an O beside a vacancy. Beside a charged defect that was alone, with no free carriers, the shifts would be roughly 0.2 eV higher for each positive charge and lower for each negative one, which can be 100% of them, and that isn't added. The few drawn atoms leave the zero of the shifts with a hole unsure by about 0.04 eV, or 8% of a shift of 0.5 eV. In five defects' cells, a cutoff of 600 eV or four k-points moved r²SCAN's shifts by at most 0.01 eV, or 2% of their mean size. Between gases, such shifts were within about 5% of those of PySCF with all electrons, though each metal had only two or three gases. No larger cell was tried, and no second code has repeated a film.", "lab_check": "Against hydroxyls' measured O 1s shifts in eight crystalline hydroxides and oxyhydroxides, r²SCAN's were 14% (0.16 eV) off on average, mostly too small, which passes our bar of 25%. LAK's and HSE06's were 12% off. In amorphous InGaZnO₄, ZnGa₂O₄ and ZnAl₂O₄, seven separations of O 1s from a metal's line, less the same in that metal's own oxide, were 92% (0.23 eV) off in r²SCAN, which misses that bar, though the sources themselves scatter by 0.1 to 0.3 eV. The shifts of metal–metal bonds in GaSe and InSe had the right sign and were 33% too small, but are too few for a test. No shift at a vacancy or a hydride was checked.", "series": "XPS shifts: single H atoms in oxygen vacancies in amorphous In–Ga–Zn oxide (In:Ga:Zn = 1:2:1)", "cell": {"name": "cell 2, site 80", "atoms_with_no_defect": "In18 Ga36 Zn18 O99", "side_Å": 12.88, "film's_density_g/cm³": 5.66}, "charge": "+1", "hydrogen_is": "H on metal", "metals_about_the_vacant_site_in_the_perfect_film": "InGa2", "atoms_within_4_Å_of_the_defect_or_described_below,_by_their_numbers_in_this_cell,_xyz_in_Å": "the vacant site: 0.05 0.30 0.07; H 170: 0.00 0.00 0.00; Ga 39: -1.52 -0.62 0.13; In 1: 1.76 -0.39 0.36; Ga 42: 0.17 2.31 -0.75; O 117: 1.79 1.78 -0.08; O 73: -1.10 1.44 -1.77; O 127: -2.20 0.51 1.38; O 118: -1.20 -2.26 0.95; O 108: 1.34 -2.38 -0.48; O 109: -2.07 -1.12 -1.57; O 103: 1.42 0.88 2.60; O 137: -0.80 3.17 0.56; Ga 29: -0.16 -3.40 -0.15; O 131: 3.25 -0.44 -1.09; Ga 40: -1.31 0.28 -3.25; In 13: -2.60 2.54 1.56; O 154: 3.34 -0.78 1.63; O 150: -0.38 -1.21 -3.59; In 5: 2.57 2.77 1.56; Zn 62: -2.31 -0.46 3.05; O 166: -0.70 -1.28 3.60; O 115: 2.32 1.52 -2.89; O 89: 0.37 3.72 -1.93", "about_this_form": ["The film doesn't go back once this defect is undone, so its changes include a lasting rearrangement."], "atoms": [{"line": "O 1s of atom 127", "is": "the most changed O within 4 Å", "neighbours_(and_how_many_O_each_metal_has)": "Ga at 1.82 Å (3 O), Zn at 1.93 Å (4 O), In at 2.08 Å (5 O)", "from_the_defect_Å": 2.62, "in_the_perfect_film": "Ga at 1.88 Å (4 O), Zn at 2.01 Å (4 O), In at 2.16 Å (5 O), In at 2.49 Å (7 O)", "moved_from_there_Å": 0.47, "initial-state_shift_in_r²SCAN_eV": -0.17, "of_which_the_change_from_the_perfect_film_eV": -0.58, "shift_with_the_hole_eV": {"r²SCAN": -0.14, "LAK": -0.13, "HSE06": -0.15}}, {"line": "Ga 2p of atom 39", "is": "the nearest metal to an H on metal", "neighbours": "O at 1.82, 1.85 and 1.86 Å; H at 1.65 Å; nearest metal Ga at 2.98 Å", "from_the_defect_Å": 1.65, "in_the_perfect_film": "O at 1.85, 1.85, 1.86 and 1.88 Å; nearest metal Ga at 3.04 Å", "moved_from_there_Å": 0.09, "initial-state_shift_in_r²SCAN_eV": 0.26, "of_which_the_change_from_the_perfect_film_eV": 0.15, "shift_with_the_hole_eV": {"r²SCAN": -0.01, "LAK": -0.01, "HSE06": 0.0}}], "other_atoms_within_4_Å": {"columns": "the atom (and its neighbours), its distance from the defect in Å, its initial-state shift in r²SCAN, and the change in that from the perfect film, in eV", "rows": ["In 1 (5 O and 1 H, was 5 O) 1.84 0.06 0.01", "Ga 42 (4 O, was 5 O) 2.17 -0.04 0.02", "O 117 (In2Ga, was InGa2) 2.29 0.15 -0.05", "O 73 (In2Ga2) 2.45 -0.07 0.06", "O 118 (InGa2) 2.73 -0.26 -0.27", "O 108 (In2Ga) 2.77 -0.47 -0.14", "O 109 (InGa3) 2.83 -0.10 -0.06", "O 103 (In3Ga, was In2Ga) 2.94 -0.16 -0.03", "O 137 (InGa2) 3.03 -0.29 0.14", "Ga 29 (4 O) 3.41 -0.26 -0.13", "O 131 (In2Ga) 3.45 -0.75 -0.10", "Ga 40 (5 O) 3.51 -0.29 0.00", "In 13 (5 O) 3.78 0.11 -0.01", "O 154 (In2Ga) 3.80 -0.35 -0.07", "O 150 (InGaZn) 3.81 -0.81 -0.17", "In 5 (5 O) 3.83 0.01 -0.02", "Zn 62 (4 O) 3.86 -0.19 0.07", "O 166 (InGaZn) 3.89 -0.15 -0.09", "O 115 (Ga2Zn) 3.92 -0.37 -0.15", "O 89 (InGa2, was InGa3) 3.98 0.09 0.16"]}, "initial-state_shifts_in_r²SCAN_of_the_cell's_98_O": {"mean_change_from_the_perfect_film_of_the_14_within_4_Å_eV": -0.1, "greatest_eV": {"here": 0.75, "at_the_same_sites_in_the_perfect_film": 0.82}, "number_over_+0.8_eV": {"here": 0, "at_the_same_sites_in_the_perfect_film": 1}}, "rough_addition_to_the_shifts_beside_the_defect_if_it_were_alone,_with_no_background_or_free_carriers,_as_a_point_charge_in_the_film's_calculated_static_permittivity_eV": 0.21, "mean_seconds_for_one_hole_on_16_vCPUs,_with_the_last_two_starting_from_r²SCAN's_orbitals": {"the start in PBEsol": 302, "r²SCAN": 437, "LAK": 444, "HSE06": 2876}, "run_times": ["r²SCAN ground state, with core levels and field gradients, in VASP, 2 runs (171 atoms): 745 to 758 s each on 16 vCPUs (AMD EPYC).", "single points with a core hole in r²SCAN, then LAK, then HSE06, in VASP, 2 runs (171 atoms): 3,169 to 4,954 s each on 16 vCPUs (AMD EPYC).", "LAK ground state, with core levels and field gradients, in VASP (171 atoms): 1,117 s on 16 vCPUs (Intel Xeon).", "HSE06 ground state, with core levels and field gradients, in VASP (171 atoms): 2,701 s on 16 vCPUs (AMD EPYC)."]}